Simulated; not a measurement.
{"case": "Zr in place of Ti at the interface of C49-TiSi₂(021) on Si(110)", "method": "The results below are calculated by density functional theory, and not measured. Each follows the name of its functional. The learned potential PET-MAD relaxed 224 starting structures. From its lowest, r²SCAN in our DFT code (PAW, 500 eV, Gaussian smearing of 0.1 eV) relaxed 8 to 0.02 eV/Å on a shifted 3×3 k-mesh, and gave the listed sites' values on 5×5. The slab has a dipole correction. Its two ends are held, at the distance that PET-MAD's relaxation or else the clean cell gave, unless r²SCAN's stress across it was over 0.3 GPa and so reset that. HSE06, also in our DFT code, ran on the whole cell at r²SCAN's structures. Its value is its difference from r²SCAN on 3×3, added to r²SCAN's. Taking that on 2×2 instead moves the energies and shifts that are given by up to 0.01 eV. For 2 of HSE06's sites our DFT code warned that a state with a gap or unpaired electrons might lie lower, which wasn't pursued. Band edges are the bulk crystal's in the same functional, placed in the cell by the potential at its atoms. For the lower density, only each region's lowest site, and any undistorted rival of a distorted one, were relaxed again by r²SCAN in a wider cell, with spin where they had it and values on 2×3. The meshes leave a change of under about 0.03 eV between the densities unresolved. A site has spin only where a moment is given. Nothing has spin–orbit coupling.", "check_against_measurements": "This method failed its check against measurements: r²SCAN missed 14 segregation and partition energies at silicides and germanides by 0.46 eV (root mean square), against 0.28 eV for guessing zero, though nearly all of those rest on one study each and about half weren't at equilibrium. Its shifts at the lowest site missed 22 measured changes in the effective barrier, mostly at unknown densities of dopant, by 0.26 eV, against 0.29 eV for guessing no change, and had the right sign for only 11 of the 15 that were 0.1 eV or more. No measurement tested the segregation energy from the semiconductor's interior, which site is lowest, the barriers themselves, or any value in HSE06 or at the lower density.", "numerical_checks": "In 24 cases at contacts, r²SCAN single points in VASP came within 0.08 eV of our DFT code's for one segregation energy each and any shift, and a finer k-mesh moved those by up to 0.04 eV. A longer search found no lower site for that energy but for a form of Se in Si that only a dense sheet can take. A slab thinner by a fifth moved four dopants' energies at one contact by up to 0.07 eV from the semiconductor's interior and 0.13 eV from the metal's.", "limits": "This is one ordered interface at 0 K, with one dopant atom in each cell. It has no steps, dislocations, vacancies, clusters or second phases, which can dominate a real sample, and nothing tests whether so much of the dopant would dissolve.", "interface": "Calculated figures here are r²SCAN's, unless another method is named. C49-TiSi₂ (space group Cmcm, with a = 3.53, b = 13.52 and c = 3.57 Å before straining) is laid with its (021) face on Si(110), and its [−1 0 0] direction along the semiconductor's [0 0 1]. The semiconductor has r²SCAN's own lattice, and the contact is strained to fit it, by +2.9% along that direction and +0.8% across it. That leaves it under a mean tension of 3.5 GPa, which a relaxed film lacks. That stress lowers a dopant's energy inside the contact by about 0.11 eV for each 5 Å³ that it adds, and does the opposite for one that shrinks the crystal. This orientation was picked because it fits a small cell, and needn't be the one in which a real film grows. The Si ends in a plane of 8 Si. The next plane has 1 Si, and the one over it 3 Si. The bonds from the semiconductor to the contact, up to 1.2 times the sum of the covalent radii, are 12 Si–Ti of 2.58 to 3.14 Å and 5 Si–Si of 2.30 to 2.45 Å. The slab has 29 Å of the semiconductor under 16 Å of the contact. The contact's far face is held on the strained crystal's sites, and is bare. Hydrogen closes every bond of the semiconductor's far face. The learned potential PET-MAD searched over where each crystal ends and how the two lie, with single atoms of Ti and Si added or removed, and r²SCAN relaxed 10 of its lowest structures. The lowest of those was taken. Short anneals with that potential then found no lower arrangement of the same atoms. The search may have missed a lower structure, and kept only abrupt ones, so any mixing or further reaction of the two crystals is left out. The structure wasn't compared with a measured one.", "definitions": "The segregation energy is that of the cell with Zr on the lowest site found at the interface, less that with it on the lowest found in one side's interior, both in place of Ti. It is negative where the dopant prefers the interface, which reaches from about 3.8 Å under the boundary to 3.2 Å over it. The boundary is the height at which Si, below, meets C49-TiSi₂. The energies in sites count from that lowest site at the interface. Every cell is neutral and has one dopant, so in an interior too the dopants form a sheet. Its carriers can pass to the other side, 1 to 2 nm away, so that reference isn't a bulk crystal's at a set Fermi level. The shift is the doped cell's barrier for electrons less the clean cell's, from the electrostatic potential at the deep atoms of each side, so that it includes any band bending in the first 1 to 2 nm. The barrier for holes changes by as much the other way. A barrier lies between the Fermi level and a band edge of bulk Si, and is negative where the Fermi level is in that band. Zr was also tried in place of Si or as an interstitial, with DFT only where the potential put that near the lowest. Sites that replace different atoms are compared at the chemical potentials that the crystals Si and TiSi₂ set.", "warnings": ["In r²SCAN the fit leaves C49-TiSi₂ under a mean tension of 3.5 GPa, which can move a misfitting dopant's energy there by tenths of an eV from a relaxed film's."], "dopant_density_in_1e14_per_cm2": 1.19, "segregation_energy_eV": {"from the interior of C49-TiSi₂": {"r2SCAN": -0.64, "HSE06": -0.63}}, "electron_barrier_shift_eV": {"r2SCAN": -0.02, "HSE06": -0.04}, "lowest_site_at_the_interface": {"relaxed_in": "r2SCAN", "place": "the third atomic layer of C49-TiSi₂", "sort": "in place of Ti", "height_over_the_boundary_A": 1.2, "neighbours": "10 Si at 2.67 to 3.11 Å and 4 Ti at 3.24 to 3.81 Å", "replaces_atom": 141}, "barriers_eV": {"r2SCAN": {"clean": {"for electrons": 0.41, "for holes": 0.37}, "doped": {"for electrons": 0.39, "for holes": 0.39}}, "HSE06": {"clean": {"for electrons": 0.56, "for holes": 0.59}, "doped": {"for electrons": 0.52, "for holes": 0.63}}}, "at_a_lower_density_in_r2SCAN": {"dopant_density_in_1e14_per_cm2": 0.6, "segregation_energy_eV": {"from the interior of C49-TiSi₂": -0.64}, "electron_barrier_shift_eV": -0.01, "neighbours_at_the_interface": "10 Si at 2.68 to 3.10 Å and 4 Ti at 3.24 to 3.82 Å"}, "over_all_sorts_of_site_in_r2SCAN": {"lowest_sort": {"at the interface": "in place of Ti", "inside Si": "as an interstitial", "inside C49-TiSi₂": "in place of Ti"}, "segregation_energy_eV": {"from the interior of Si": -4.53, "from the interior of C49-TiSi₂": -0.64}, "electron_barrier_shift_eV": -0.02}, "sites": [{"relaxed_in": "r2SCAN", "place": "the interior of Si", "sort": "as an interstitial", "height_over_the_boundary_A": -14.3, "neighbours": "10 Si at 2.52 to 2.82 Å", "moment_muB": {"r2SCAN": 2.1}, "counts_as_the_interface": false, "energy_eV": {"r2SCAN": 4.53}, "raises_the_upper_ends_levels_against_the_lowers_by_eV": {"r2SCAN": 0.28}}, {"relaxed_in": "r2SCAN", "place": "the third atomic layer of C49-TiSi₂", "sort": "in place of Ti", "height_over_the_boundary_A": 1.2, "neighbours": "10 Si at 2.67 to 3.11 Å and 4 Ti at 3.24 to 3.81 Å", "replaces_atom": 141, "counts_as_the_interface": true, "energy_eV": {"r2SCAN": 0.0, "HSE06": 0.0}, "electron_barrier_shift_eV": {"r2SCAN": -0.02, "HSE06": -0.04}}, {"relaxed_in": "r2SCAN", "place": "the third atomic layer of C49-TiSi₂", "sort": "in place of Ti", "height_over_the_boundary_A": 1.4, "neighbours": "10 Si at 2.67 to 2.99 Å and 4 Ti at 3.31 to 3.80 Å", "replaces_atom": 153, "counts_as_the_interface": true, "energy_eV": {"r2SCAN": 0.38}, "electron_barrier_shift_eV": {"r2SCAN": 0.0}}, {"relaxed_in": "r2SCAN", "place": "the third atomic layer of C49-TiSi₂", "sort": "in place of Ti", "height_over_the_boundary_A": 1.7, "neighbours": "8 Si at 2.67 to 2.89 Å and 5 Ti at 3.19 to 3.70 Å", "replaces_atom": 142, "counts_as_the_interface": true, "energy_eV": {"r2SCAN": 0.6}, "electron_barrier_shift_eV": {"r2SCAN": -0.02}}, {"relaxed_in": "r2SCAN", "place": "the third atomic layer of C49-TiSi₂", "sort": "in place of Ti", "height_over_the_boundary_A": 1.7, "neighbours": "10 Si at 2.65 to 2.92 Å and 5 Ti at 3.31 to 3.70 Å", "replaces_atom": 154, "counts_as_the_interface": true, "energy_eV": {"r2SCAN": 0.5}, "electron_barrier_shift_eV": {"r2SCAN": -0.02}}, {"relaxed_in": "r2SCAN", "place": "the interior of C49-TiSi₂", "sort": "in place of Ti", "height_over_the_boundary_A": 8.0, "neighbours": "10 Si at 2.66 to 2.89 Å and 6 Ti at 3.30 to 3.63 Å", "replaces_atom": 214, "counts_as_the_interface": false, "energy_eV": {"r2SCAN": 0.64, "HSE06": 0.63}}], "change_in_an_electrons_potential_energy": {"about": "In r²SCAN, with the dopant on that lowest site: the median over the other atoms in slices of 4 Å, against the deep atoms of Si.", "height_over_the_boundary_A": [-30, -27, -22, -17, -13, -9, -6, -2, 2, 6, 10, 14, 16], "eV": [0.0, 0.0, 0.0, 0.0, 0.0, 0.0, 0.0, 0.0, 0.01, 0.02, 0.02, 0.02, 0.03]}, "structures": {"about": "Cartesian positions in Å, both relaxed in r²SCAN. The doped one has the lowest site at the interface, and began from PET-MAD's relaxed structure. Atoms count from 1.", "cell": [[7.6993, 5.4442, 0.0], [-7.6993, 5.4442, 0.0], [0.0, 0.0, 60.3723]], "boundary_z": 37.36, "held_atoms": [1, 2, 3, 4, 13, 14, 15, 16, 25, 26, 27, 28, 37, 38, 39, 40, 49, 50, 51, 52, 53, 54, 55, 56, 190, 191, 193, 194, 208, 209, 211, 212, 226, 227, 229, 230], "clean": ["Si -1.937 8.172 7.717", "Si -3.861 4.068 7.717", "Si 7.688 5.440 9.626", "Si -1.936 6.799 9.626", "Si 1.914 2.717 11.548", "Si -0.011 9.523 11.548", "Si 3.839 5.439 13.472", "Si 1.914 1.356 13.472", "Si -1.936 2.718 15.397", "Si 3.839 4.078 15.397", "Si -0.010 5.439 17.322", "Si 5.764 6.801 17.322", "Si 1.913 2.728 7.717", "Si -0.012 9.512 7.717", "Si 3.838 5.440 9.626", "Si 1.913 1.355 9.626", "Si -1.936 2.718 11.548", "Si 3.838 4.078 11.548", "Si -0.011 5.439 13.473", "Si 5.763 6.801 13.472", "Si 1.914 8.162 15.396", "Si -0.011 4.079 15.397", "Si -3.860 5.440 17.321", "Si 1.914 6.800 17.321", "Si 1.913 8.172 7.717", "Si -0.012 4.067 7.717", "Si -3.861 5.440 9.626", "Si 1.913 6.799 9.626", "Si -1.936 8.162 11.548", "Si -3.861 4.078 11.548", "Si 7.688 5.439 13.471", "Si -1.936 6.801 13.472", "Si 1.914 2.718 15.397", "Si -0.011 9.523 15.396", "Si 3.839 5.439 17.322", "Si 1.914 1.357 17.322", "Si -1.937 2.728 7.717", "Si 3.838 4.068 7.717", "Si -0.011 5.440 9.626", "Si 5.763 6.800 9.626", "Si 1.914 8.162 11.548", "Si -0.011 4.078 11.548", "Si -3.861 5.439 13.472", "Si 1.914 6.801 13.472", "Si -1.935 8.162 15.397", "Si -3.860 4.079 15.397", "Si 7.689 5.440 17.320", "Si -1.935 6.801 17.322", "H -1.936 7.305 6.500", "H -3.862 4.935 6.500", "H 1.913 1.861 6.501", "H -0.012 10.379 6.500", "H 1.913 7.305 6.500", "H -0.012 4.935 6.501", "H -1.936 1.861 6.501", "H 3.838 4.935 6.501", "Si 1.914 8.162 19.245", "Si -0.010 4.079 19.248", "Si -3.860 5.440 21.171", "Si 1.915 6.800 21.169", "Si -1.934 8.161 23.096", "Si -3.860 4.079 23.096", "Si 7.689 5.441 25.011", "Si -1.935 6.800 25.022", "Si 1.916 2.719 26.953", "Si -0.009 9.522 26.929", "Si 3.842 5.436 28.877", "Si 1.915 1.363 28.883", "Si -1.944 2.722 30.797", "Si 3.851 4.063 30.800", "Si -1.935 8.162 19.246", "Si -3.860 4.079 19.246", "Si 7.689 5.440 21.167", "Si -1.935 6.800 21.171", "Si 1.915 2.718 23.099", "Si -0.010 9.523 23.089", "Si 3.841 5.439 25.023", "Si 1.915 1.358 25.025", "Si -1.938 2.720 26.947", "Si 3.841 4.078 26.949", "Si -0.011 5.435 28.881", "Si 5.762 6.803 28.871", "Si 1.909 8.163 30.771", "Si -0.017 4.080 30.818", "Si -1.935 2.718 19.246", "Si 3.840 4.079 19.247", "Si -0.010 5.439 21.173", "Si 5.764 6.801 21.171", "Si 1.915 8.162 23.092", "Si -0.010 4.079 23.099", "Si -3.861 5.440 25.021", "Si 1.915 6.799 25.016", "Si -1.934 8.160 26.947", "Si -3.862 4.082 26.947", "Si 7.690 5.448 28.841", "Si -1.933 6.797 28.873", "Si 1.913 2.721 30.821", "Si -0.007 9.532 30.751", "Si 1.915 2.718 19.247", "Si -0.010 9.523 19.244", "Si 3.840 5.439 21.172", "Si 1.915 1.357 21.173", "Si -1.935 2.718 23.096", "Si 3.840 4.078 23.097", "Si -0.010 5.439 25.026", "Si 5.764 6.802 25.021", "Si 1.916 8.160 26.937", "Si -0.010 4.077 26.953", "Si -3.863 5.441 28.875", "Si 1.915 6.795 28.858", "Si -1.920 8.156 30.798", "Si -3.868 4.080 30.800", "Si -0.016 5.416 32.767", "Si -1.931 1.365 32.726", "Si 1.970 8.216 34.485", "Si 0.027 4.072 34.738", "Si -3.828 5.177 36.768", "Si 1.849 7.325 36.621", "Si -3.853 5.446 32.722", "Si 1.914 6.763 32.666", "Si -2.017 8.195 34.639", "Si -3.829 4.114 34.658", "Si 0.054 10.661 36.359", "Si -2.172 6.932 36.632", "Si -0.839 9.582 38.281", "Si 3.836 5.439 32.712", "Si 1.926 1.373 32.760", "Si -1.928 2.738 34.653", "Si 3.776 4.157 34.702", "Si 0.058 5.795 36.368", "Si -1.783 1.261 36.507", "Si -0.927 5.861 38.452", "Si -0.009 0.020 32.652", "Si -1.951 6.802 32.733", "Si 1.923 2.638 34.775", "Si -0.028 9.418 34.446", "Si 3.695 5.748 36.577", "Si -5.761 6.617 36.711", "Si -0.884 2.389 38.343", "Si 3.460 3.811 37.837", "Ti -5.907 4.203 38.712", "Ti -2.708 4.162 39.197", "Si 3.177 4.163 40.140", "Si -0.045 4.115 39.810", "Ti -4.298 4.145 41.910", "Ti -1.010 4.147 42.243", "Si 5.409 4.145 40.952", "Si 4.766 4.153 43.231", "Si 1.624 4.154 42.867", "Si 0.838 9.595 41.258", "Si -0.685 9.585 44.054", "Si -5.241 4.147 44.416", "Ti 1.734 5.842 38.792", "Ti 5.031 5.885 39.145", "Si -4.489 6.006 39.908", "Si -0.051 0.528 39.714", "Ti 3.397 5.990 41.942", "Ti 6.713 5.953 42.242", "Si -2.392 5.982 40.961", "Si -2.950 5.960 43.251", "Si -6.068 5.946 42.853", "Si 0.809 5.967 41.312", "Si -0.700 5.972 44.057", "Si 2.452 5.966 44.427", "Ti 1.697 2.385 38.980", "Ti -2.565 7.814 39.154", "Si 3.210 7.746 39.802", "Si 0.053 7.771 39.653", "Ti -4.312 7.763 41.951", "Ti -0.957 7.783 42.200", "Si -2.394 2.307 40.921", "Si -2.949 2.338 43.232", "Si 1.637 7.789 42.833", "Si 0.769 2.312 41.362", "Si -0.705 2.331 44.064", "Si 2.441 2.332 44.429", "Ti -2.641 4.148 45.071", "Ti 0.670 4.152 45.345", "Si -1.275 9.592 46.350", "Si 3.281 4.152 45.997", "Ti -0.986 4.150 48.174", "Ti 2.315 4.150 48.453", "Si 0.960 9.592 47.187", "Si 0.353 9.594 49.489", "Si 4.948 4.151 49.139", "Si -3.594 4.150 47.578", "Ti 0.708 4.150 51.285", "Ti 3.945 4.150 51.566", "Si -5.113 4.150 50.340", "Si -5.576 4.150 52.676", "Si -1.013 9.594 52.303", "Si -1.942 4.149 50.745", "Si -3.331 4.150 53.500", "Si -0.195 4.150 53.872", "Ti 5.056 5.967 45.069", "Ti 0.673 0.514 45.343", "Si -1.281 5.969 46.355", "Si -4.418 5.962 45.999", "Ti 6.713 5.965 48.174", "Ti -5.383 5.964 48.455", "Si 0.956 5.967 47.187", "Si 0.351 5.966 49.490", "Si -2.754 5.965 49.140", "Si 4.107 5.963 47.577", "Ti 0.708 0.521 51.285", "Ti -3.752 5.963 51.568", "Si 2.586 5.966 50.338", "Si 2.124 5.965 52.676", "Si -1.013 5.965 52.303", "Si 5.756 5.965 50.746", "Si 4.368 5.965 53.500", "Si -0.195 0.521 53.872", "Ti -2.647 7.779 45.061", "Ti 0.677 7.780 45.339", "Si -1.287 2.333 46.361", "Si 3.283 7.781 45.998", "Ti -0.986 7.781 48.173", "Ti 2.317 7.780 48.454", "Si 0.953 2.332 47.187", "Si 0.351 2.336 49.490", "Si -2.751 2.336 49.141", "Si -3.595 7.779 47.579", "Ti 0.707 7.780 51.285", "Ti 3.947 7.779 51.566", "Si 2.587 2.335 50.339", "Si 2.124 2.336 52.676", "Si -1.013 2.336 52.303", "Si -1.943 7.779 50.749", "Si -3.331 7.780 53.500", "Si -0.195 7.780 53.872"], "doped": ["Si -1.937 8.172 7.680", "Si -3.861 4.068 7.680", "Si 7.688 5.440 9.589", "Si -1.936 6.799 9.589", "Si 1.914 2.717 11.511", "Si -0.010 9.522 11.511", "Si 3.840 5.438 13.435", "Si 1.915 1.355 13.435", "Si -1.934 2.716 15.360", "Si 3.841 4.077 15.360", "Si -0.009 5.437 17.286", "Si 5.766 6.799 17.285", "Si 1.913 2.728 7.680", "Si -0.012 9.512 7.680", "Si 3.838 5.440 9.589", "Si 1.913 1.355 9.589", "Si -1.935 2.717 11.511", "Si 3.839 4.077 11.511", "Si -0.010 5.438 13.436", "Si 5.765 6.799 13.435", "Si 1.916 8.160 15.359", "Si -0.009 4.077 15.360", "Si -3.858 5.438 17.284", "Si 1.916 6.798 17.283", "Si 1.913 8.172 7.680", "Si -0.012 4.067 7.681", "Si -3.861 5.440 9.589", "Si 1.913 6.799 9.589", "Si -1.935 8.161 11.511", "Si -3.860 4.078 11.511", "Si 7.689 5.438 13.435", "Si -1.935 6.799 13.435", "Si 1.916 2.716 15.360", "Si -0.009 9.521 15.359", "Si 3.841 5.437 17.285", "Si 1.916 1.355 17.285", "Si -1.937 2.728 7.680", "Si 3.838 4.068 7.680", "Si -0.011 5.440 9.589", "Si 5.763 6.800 9.589", "Si 1.914 8.161 11.511", "Si -0.010 4.078 11.511", "Si -3.860 5.438 13.435", "Si 1.915 6.799 13.435", "Si -1.934 8.160 15.360", "Si -3.859 4.077 15.359", "Si 7.691 5.438 17.283", "Si -1.933 6.798 17.285", "H -1.936 7.305 6.464", "H -3.862 4.935 6.464", "H 1.913 1.861 6.464", "H -0.012 10.379 6.463", "H 1.913 7.305 6.463", "H -0.012 4.935 6.464", "H -1.936 1.861 6.464", "H 3.838 4.935 6.464", "Si 1.917 8.159 19.208", "Si -0.008 4.076 19.211", "Si -3.857 5.437 21.134", "Si 1.918 6.797 21.132", "Si -1.931 8.158 23.059", "Si -3.857 4.075 23.058", "Si 7.693 5.437 24.973", "Si -1.931 6.796 24.985", "Si 1.921 2.715 26.918", "Si -0.005 9.518 26.890", "Si 3.848 5.431 28.841", "Si 1.920 1.359 28.849", "Si -1.938 2.716 30.763", "Si 3.857 4.058 30.766", "Si -1.933 8.159 19.209", "Si -3.858 4.076 19.209", "Si 7.692 5.437 21.130", "Si -1.932 6.797 21.134", "Si 1.918 2.715 23.063", "Si -0.007 9.519 23.052", "Si 3.845 5.435 24.986", "Si 1.919 1.354 24.989", "Si -1.934 2.716 26.911", "Si 3.846 4.074 26.913", "Si -0.006 5.430 28.847", "Si 5.767 6.799 28.835", "Si 1.914 8.158 30.728", "Si -0.012 4.076 30.786", "Si -1.933 2.715 19.210", "Si 3.842 4.076 19.210", "Si -0.007 5.436 21.137", "Si 5.767 6.798 21.134", "Si 1.918 8.158 23.055", "Si -0.007 4.075 23.063", "Si -3.857 5.437 24.983", "Si 1.919 6.795 24.978", "Si -1.929 8.156 26.910", "Si -3.858 4.078 26.908", "Si 7.695 5.444 28.802", "Si -1.927 6.793 28.837", "Si 1.919 2.718 30.787", "Si -0.001 9.527 30.710", "Si 1.917 2.715 19.211", "Si -0.008 9.520 19.206", "Si 3.843 5.436 21.135", "Si 1.917 1.354 21.136", "Si -1.932 2.715 23.060", "Si 3.844 4.075 23.061", "Si -0.006 5.434 24.990", "Si 5.768 6.798 24.985", "Si 1.920 8.156 26.898", "Si -0.006 4.072 26.918", "Si -3.858 5.437 28.835", "Si 1.920 6.789 28.819", "Si -1.913 8.151 30.763", "Si -3.863 4.075 30.758", "Si -0.006 5.410 32.738", "Si -1.925 1.358 32.692", "Si 1.978 8.215 34.441", "Si 0.033 4.066 34.715", "Si -3.765 5.184 36.710", "Si 1.864 7.299 36.565", "Si -3.844 5.441 32.677", "Si 1.921 6.762 32.624", "Si -2.008 8.198 34.599", "Si -3.816 4.111 34.611", "Si 0.040 10.655 36.321", "Si -2.148 6.953 36.598", "Si -0.899 9.589 38.253", "Si 3.839 5.434 32.678", "Si 1.933 1.367 32.727", "Si -1.920 2.728 34.623", "Si 3.782 4.149 34.668", "Si 0.058 5.790 36.348", "Si -1.782 1.261 36.490", "Si -0.927 5.856 38.432", "Si -0.002 0.016 32.610", "Si -1.942 6.797 32.698", "Si 1.929 2.626 34.747", "Si -0.020 9.419 34.404", "Si 3.703 5.733 36.545", "Si -5.748 6.607 36.691", "Si -0.892 2.403 38.323", "Si 3.446 3.813 37.828", "Zr -5.865 4.218 38.578", "Ti -2.688 4.169 39.202", "Si 3.165 4.164 40.133", "Si -0.041 4.121 39.804", "Ti -4.298 4.147 41.904", "Ti -1.004 4.150 42.241", "Si 5.398 4.145 40.949", "Si 4.769 4.156 43.233", "Si 1.622 4.157 42.866", "Si 0.827 9.600 41.258", "Si -0.684 9.587 44.054", "Si -5.241 4.149 44.413", "Ti 1.733 5.855 38.786", "Ti 5.020 5.880 39.135", "Si -4.462 6.044 39.939", "Si -0.078 0.543 39.704", "Ti 3.399 5.986 41.943", "Ti 6.714 5.952 42.238", "Si -2.369 5.987 40.964", "Si -2.950 5.964 43.250", "Si -6.068 5.949 42.849", "Si 0.810 5.971 41.306", "Si -0.699 5.976 44.057", "Si 2.451 5.968 44.426", "Ti 1.692 2.380 38.970", "Ti -2.575 7.813 39.143", "Si 3.239 7.719 39.837", "Si 0.022 7.765 39.644", "Ti -4.309 7.773 41.954", "Ti -0.957 7.790 42.198", "Si -2.367 2.307 40.919", "Si -2.947 2.339 43.229", "Si 1.637 7.792 42.829", "Si 0.771 2.315 41.356", "Si -0.704 2.332 44.063", "Si 2.440 2.335 44.430", "Ti -2.641 4.149 45.067", "Ti 0.669 4.153 45.343", "Si -1.276 9.595 46.350", "Si 3.281 4.154 45.997", "Ti -0.986 4.151 48.173", "Ti 2.315 4.151 48.452", "Si 0.958 9.593 47.186", "Si 0.352 9.595 49.488", "Si 4.947 4.152 49.138", "Si -3.594 4.151 47.576", "Ti 0.708 4.151 51.285", "Ti 3.944 4.151 51.565", "Si -5.114 4.150 50.339", "Si -5.576 4.150 52.676", "Si -1.013 9.594 52.304", "Si -1.942 4.150 50.745", "Si -3.331 4.150 53.500", "Si -0.195 4.150 53.872", "Ti 5.056 5.970 45.068", "Ti 0.674 0.516 45.341", "Si -1.281 5.970 46.355", "Si -4.418 5.963 45.997", "Ti 6.713 5.966 48.173", "Ti -5.384 5.965 48.453", "Si 0.955 5.969 47.187", "Si 0.350 5.967 49.489", "Si -2.754 5.967 49.139", "Si 4.106 5.965 47.576", "Ti 0.707 0.522 51.285", "Ti -3.753 5.964 51.567", "Si 2.585 5.967 50.338", "Si 2.124 5.965 52.676", "Si -1.013 5.965 52.304", "Si 5.756 5.965 50.746", "Si 4.368 5.965 53.500", "Si -0.195 0.521 53.872", "Ti -2.647 7.781 45.061", "Ti 0.677 7.783 45.337", "Si -1.287 2.335 46.360", "Si 3.283 7.783 45.997", "Ti -0.987 7.781 48.172", "Ti 2.317 7.782 48.452", "Si 0.953 2.333 47.186", "Si 0.351 2.336 49.490", "Si -2.752 2.337 49.141", "Si -3.595 7.780 47.578", "Ti 0.706 7.780 51.284", "Ti 3.947 7.779 51.565", "Si 2.586 2.335 50.338", "Si 2.124 2.336 52.676", "Si -1.013 2.336 52.304", "Si -1.943 7.779 50.749", "Si -3.331 7.780 53.500", "Si -0.195 7.780 53.872"]}, "run_times": ["r²SCAN relaxation in our DFT code, 9 runs (230 to 231 atoms): 350 to 500 s each on 16 vCPUs (AMD EPYC).", "search of the dopant's sites with the learned potential PET-MAD (230 atoms): 1,384 s on 16 vCPUs (AMD EPYC).", "r²SCAN single point in our DFT code, 14 runs (2 to 230 atoms): 3 to 922 s each on 16 vCPUs (AMD EPYC).", "r²SCAN single point in our DFT code, 4 runs (231 to 460 atoms): 406 to 644 s each on 32 vCPUs (AMD EPYC).", "r²SCAN relaxation in our DFT code, 4 runs (231 to 460 atoms): 507 to 921 s each on 32 vCPUs (AMD EPYC).", "run in our DFT code that needed a larger machine (231 atoms): 1,075 s on 60 vCPUs (Intel Xeon).", "r²SCAN single point in our DFT code (231 atoms): 974 s on 60 vCPUs (Intel Xeon).", "HSE06 single point in our DFT code, 3 runs (230 atoms): 387 to 556 s each on 60 vCPUs (AMD EPYC, Intel Xeon).", "HSE06 single point in our DFT code, 3 runs (230 atoms): 189 to 268 s each on 32 vCPUs (AMD EPYC).", "r²SCAN band edges of a bulk crystal in our DFT code, 2 runs (2 atoms): 5 s each on 16 vCPUs (AMD EPYC).", "HSE06 band edges of a bulk crystal in our DFT code (2 atoms): 7 s on 16 vCPUs (AMD EPYC)."]}